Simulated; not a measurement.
{"formula": "PtGe2", "space_group": "P2_1/c", "property": "plasma frequency and Fermi velocity", "method": {"name": "r²SCAN", "program": "The DFT code and BoltzTraP2 26.3.1", "known_error": "In our tests on 28 metals, its plasma frequencies missed the measured ones by 13% in the median and were mostly too high, most of all in the magnets Fe and FeSn, at 1.7 and 2.6 times the measured."}, "notes": ["BoltzTraP2 interpolated the bands from 2005 irreducible k-points. The sums over the Fermi surface are at 300 K, without spin–orbit coupling. The plasma frequency is Drude's, unscreened. All electrons are taken to have one mean free path λ, which isn't calculated. Correlations that make electrons heavier are left out."], "values": {"plasma_frequency_eV": 4.87, "rms_fermi_velocity_1e5_m_per_s": 6.51, "resistivity_times_mean_free_path_1e-16_ohm_m2": 14.5, "lowest_plasma_frequency_eV": 4.12, "highest_plasma_frequency_eV": 5.63, "resistivity_times_mean_free_path_along_best_axis_1e-16_ohm_m2": 11.6, "resistivity_times_mean_free_path_along_worst_axis_1e-16_ohm_m2": 17.9}, "structure": {"cell": {"a": 6.279, "b": 6.168, "c": 6.309, "beta": 115.59}, "sites": [["Pt", "4e", 0.2304, 0.0016, 0.2066], ["Ge", "4e", 0.1581, 0.6262, 0.307], ["Ge", "4e", 0.3519, 0.1254, 0.6284]], "relaxed_in": "r²SCAN", "starting_structure": "a calculated one from the Alexandria database"}, "ground_state": {"method": "r²SCAN", "program": "dft", "energy_above_hull_meV_per_atom": 18, "magnetic_order": "none"}, "notes_on_the_results": {"notes": ["The plasma frequency is 5.63 eV along b, 4.75 at 15° from c and 4.12 at 15° from the normal to the bc plane, with a root mean square of 4.87. On their own k-mesh, these sums have 0.39 states per eV and atom at the Fermi level.", "The resistivity times λ is 11.6 × 10⁻¹⁶ Ω m² along b, 15.5 at 12° from c and 17.9 at 12° from the normal to the bc plane, with a harmonic mean of 14.5."]}, "run_times": {"this_property": ["r²SCAN single point with band energies, 8 runs (12 atoms, 192 k-points): from 14 s (bands at 108 k-points) to 41 s (bands at 1,002 k-points) on 16 vCPUs (AMD EPYC), summing to 3.5 min.", "BoltzTraP2, band interpolation and Boltzmann transport, 4 runs (12 atoms, 6 bands): from 5 s (108 irreducible k-points) to 21 s (2,005 irreducible k-points) on 4 vCPUs (Intel Xeon), summing to 39 s.", "Together these used 59 vCPU-minutes."]}}